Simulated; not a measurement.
{"formula": "Hg2CdSe3", "space_group": "Cc", "property": "dielectric response", "method": {"name": "r²SCAN perturbation theory for the field, and r²SCAN+rVV10 finite displacements for the vibrations, at 0 K", "program": "dft", "known_error": "In our tests against measurements, in r²SCAN, electronic permittivities were typically 5% off (81 crystals)."}, "notes": ["HSE06, or a U, can also open a gap in a crystal that is really a metal, and an insulator's response then doesn't apply to it.", "The remaining notes are on the crystal's structure and ground state.", "The ground state's two gaps alone don't show whether spin–orbit coupling has inverted the bands."], "caution": "The crystal's structure or ground state is in some doubt; see the notes after the results.", "values": {"static_permittivity": null, "electronic_permittivity": null, "ionic_permittivity": null, "refractive_index": null, "principal_refractive_indices": null, "birefringence": null, "reflectance_below_the_gap": null, "electronic_polarisability_Å3_per_formula_unit": null, "static_permittivity_tensor": null, "electronic_permittivity_tensor": null, "born_charges_e": null, "infrared_active_frequencies_cm-1": null, "permittivity_that_each_adds": null, "other_optical_frequencies_cm-1": null, "highest_polar_longitudinal_frequency_cm-1": null}, "structure": {"cell": {"a": 7.507, "b": 13.003, "c": 7.514, "beta": 109.53}, "sites": [["Hg", "4a", 0.001, 0.0832, 0.0008], ["Hg", "4a", 0, 0.2505, 0.5], ["Cd", "4a", 0.5001, 0.0833, 0.4993], ["Se", "4a", 0.3737, 0.4163, 0.1246], ["Se", "4a", 0.377, 0.082, 0.1266], ["Se", "4a", 0.3762, 0.249, 0.6243]], "relaxed_in": "r²SCAN+rVV10", "starting_structure": "a calculated one from the Alexandria database"}, "ground_state": {"method": "r²SCAN+rVV10", "program": "dft", "energy_above_hull_meV_per_atom": 20, "magnetic_order": "none"}, "notes_on_the_results": {"notes": ["No permittivity is given. In r²SCAN+rVV10 the crystal has no gap, so it screens a steady field completely.", "The crystal has no gap in r²SCAN+rVV10, and a separate run found one of 0.37 eV in HSE06. Band gap in HSE06, with spin–orbit coupling: 0.25 eV, against 0.37 eV without it.", "The remaining notes are on the crystal's structure and ground state.", "The ground state's bands, in r²SCAN+rVV10, touch or overlap only slightly, and that functional can close a real gap."]}}